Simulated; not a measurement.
{"formula": "CaY2H8", "space_group": "Immm", "property": "spin–orbit splittings at the band edges", "method": {"name": "r²SCAN with spin–orbit coupling", "program": "dft", "known_error": "In our tests on 11 semiconductors with no atom heavier than tellurium, r²SCAN's split-off energies were typically 5% under the measured ones (in Carrier and Wei, arXiv:cond-mat/0403409), while its gaps are usually too narrow, and its spin splittings have had only one test against measurement (Sakano et al., arXiv:1205.3005)."}, "notes": ["The bands, and so the gap, were made self-consistent with spin–orbit coupling, with no atom moved.", "The crystal has an inversion, which with time reversal keeps every level twofold, so no band's spins are split.", "Coordinates of k are in the reciprocal axes of the conventional cell."], "values": {"r²SCAN_gap_without_the_coupling_eV": 0.98, "r²SCAN_gap_with_the_coupling_eV": 0.98, "valence_top_at": "near k = (0, 0.3, 1)", "conduction_bottom_at": "near k = (0.41, 0, 1)", "valence_spin_splitting_meV": 0, "valence_spin_splitting_coefficient_α_eV_Å": 0, "conduction_spin_splitting_meV": 0, "conduction_spin_splitting_coefficient_α_eV_Å": 0}, "structure": {"cell": {"a": 3.682, "b": 5.21, "c": 11.048}, "sites": [["Ca", "2a", 0, 0, 0], ["Y", "4i", 0, 0, 0.3229], ["H", "4h", 0, 0.2177, 0.5], ["H", "4j", 0.5, 0, 0.1774], ["H", "8l", 0, 0.2739, 0.1563]], "relaxed_in": "r²SCAN", "starting_structure": "a calculated one from the Alexandria database"}, "ground_state": {"method": "r²SCAN", "program": "dft", "energy_above_hull_meV_per_atom": 20, "magnetic_order": "none"}, "notes_on_the_results": {"notes": ["Without the coupling, neither edge is a threefold level that lies clear of the other bands, so no split-off energy is given.", "The remaining notes are on the crystal's structure and ground state.", "At its size, the gap in r²SCAN is typically 20 to 40% too narrow, by our tests, and can be under half the real one."]}, "run_times": {"this_property": ["r²SCAN+SOC single point with band energies (11 atoms, 72 k-points, with a search for the band edges over many further k-points): 12 s on 16 vCPUs (Intel Xeon)."]}}